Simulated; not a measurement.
{"formula": "C8H8Cu2N8", "space_group": "P2_1/c", "property": "surface energy and band edges", "of": {"face": "(0 1 0)", "terminations": ["Cu, with N at 0.62 Å beneath it as cut", "H, with H at 0.55 Å beneath it as cut"]}, "method": {"name": "r²SCAN+rVV10 on a slab, with HSE06 for the band edges that are marked so", "program": "dft", "known_error": "In our tests on ten faces, ionisation energies were on average 0.4 eV off in HSE06 and 0.8 in r²SCAN, and up to 1.1 and 1.7 too low (MgO), and seven faces' affinities 0.3 and 0.4 eV off on average, and up to 0.9 and 1.2; the surface energy is untested."}, "notes": ["The cut isn't flat, but goes round some atoms.", "The cut breaks 4.5 Cu–N (2.05 to 2.06 Å) bonds per nm², for the two new faces together.", "The slab's two sides differ, so its energy and stress are their means, and any pair of numbers is in the order of the terminations.", "The slab is bare and stoichiometric. A learned potential (PET-OMat) chose its cut and starting positions, from which r²SCAN+rVV10 relaxed it, with its middle held. A reconstruction may have been missed.", "The remaining notes are on the crystal's structure and ground state.", "The gap in r²SCAN+rVV10 is typically 20 to 30% too narrow, by our tests."], "structure": {"cell": {"a": 5.961, "b": 12.711, "c": 8.429, "beta": 118.93}, "sites": [["Cu", "4e", 0.038, 0.1526, 0.4962], ["C", "4e", 0.0302, 0.0286, 0.0878], ["C", "4e", 0.0597, 0.2461, 0.3364], ["C", "4e", 0.4382, 0.5622, 0.8049], ["C", "4e", 0.479, 0.1013, 0.2545], ["N", "4e", 0.0555, 0.2013, 0.7207], ["N", "4e", 0.2914, 0.5657, 0.1319], ["N", "4e", 0.304, 0.0234, 0.2118], ["N", "4e", 0.3176, 0.0388, 0.6004], ["H", "4e", 0.0227, 0.6115, 0.4368], ["H", "4e", 0.0694, 0.0083, 0.8468], ["H", "4e", 0.3504, 0.637, 0.8017], ["H", "4e", 0.4294, 0.1803, 0.202]], "relaxed_in": "r²SCAN+rVV10", "starting_structure": "a measured one from the Crystallography Open Database", "slab": {"atoms": 104, "thickness_A": 25.4, "surface_cell": {"a": 5.96, "b": 7.61, "gamma": 75.7}}}, "values": {"mean_surface_energy_J_per_m2": 0.36, "ionisation_energy_eV": [5.59, 3.5], "electron_affinity_eV": [2.85, 0.75], "ionisation_energy_hse06_eV": [6.35, 4.31], "electron_affinity_hse06_eV": [2.26, 0.22], "mean_tensile_surface_stress_averaged_over_directions_N_per_m": -0.3, "outer_atoms_move_out_from_slab_middle_A": [{"Cu": -0.44}, {"H": -0.06}]}, "ground_state": {"method": "r²SCAN+rVV10", "program": "dft", "energy_above_hull_meV_per_atom": 247, "magnetic_order": "none"}, "run_times": {"this_property": ["The learned potential PET-OMat, first guess at the structure, which DFT may not use (52 atoms): 29 s on 4 vCPUs (AMD EPYC).", "The learned potential PET-OMat, screening and relaxations of candidate slabs, 4 runs: from 5.0 min (at most 128 atoms, 1 face) to 17 min (at most 128 atoms, 6 faces) on 16 vCPUs (Intel Xeon), summing to 44 min.", "r²SCAN+rVV10 relaxation in a fixed cell, 8 runs (cell with vacuum): from 53 s (104 atoms, 9 k-points, 6 steps) to 2.5 min (156 atoms, 6 k-points, 13 steps) on 16 vCPUs, summing to 13 min.", "r²SCAN+rVV10 single point, 16 runs: from 10 s (52 atoms, 24 k-points) to 86 s (260 atoms, 4 k-points, cell with vacuum) on 16 vCPUs, summing to 8.0 min.", "r²SCAN+rVV10 single point with band energies, 6 runs: from 7 s (52 atoms, 12 k-points, bands at 1 k-point) to 3.2 min (260 atoms, 4 k-points, bands at 12 k-points, cell with vacuum) on 16 vCPUs, summing to 8.9 min.", "HSE06 single point with band energies (52 atoms, 24 k-points, bands at 4 k-points): 38 s on 32 vCPUs (AMD EPYC).", "HSE06 single point, 4 runs (cell with vacuum): from 40 s (52 atoms, 6 k-points) to 2.2 min (156 atoms, 2 k-points) on 16 vCPUs (AMD EPYC), summing to 6.0 min.", "Together these used 22 vCPU-hours.", "These runs were for 4 cuts of its faces together."]}}